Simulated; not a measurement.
{"formula": "BiInSe3", "space_group": "R3m", "property": "point defect", "of": {"defect": "In on Bi's site"}, "method": {"name": "HSE06 supercell at one k-point, with the atoms held where r²SCAN+rVV10 left them after a search in PBEsol, and corrected for its size", "program": "VASP 6.6.1, with our DFT code for the band gap and the permittivities, and pydefect 0.10.1 for the correction", "known_error": "This sort of defect wasn't checked systematically, but donors' levels deeper than 0.1 eV were 0.3 eV from measured ones on average, and anion vacancies' 0.5 eV."}, "notes": ["Charges from 0 to −2 were calculated, in a supercell of 50 atoms whose images lie 10.7 Å apart. There, at one mean-value k-point, away from Γ, VASP relaxed seven defect structures with PBEsol, and then, with r²SCAN+rVV10, the best at each charge that the defect held. A relaxation stops, often at its first step in the second functional, once it is predicted to gain under 4 meV more in the first or 8 meV in the second, and that gain is counted. One that runs out of steps may have up to 50 meV left. The size correction (after Kumagai and Oba) uses a static permittivity of 13 to 53 by axis.", "Only the nearest neighbours are listed, so longer bonds may be left out.", "The remaining notes are on the crystal's structure and ground state.", "The ground state's two gaps alone don't show whether spin–orbit coupling has inverted the bands.", "Without spin–orbit coupling, the gap in r²SCAN+rVV10 of a compound of Pb, Bi or Po can be far wider than the real one, as it is in PbTe and Bi₂Te₃.", "With spin–orbit coupling a gap in r²SCAN+rVV10 is usually too narrow, unless the bands are inverted, so it needn't be nearer the real one than the gap without."], "structure": {"cell": {"a": 4.046, "c": 28.743}, "sites": [["Bi", "3a", 0, 0, 0], ["In", "3a", 0, 0, 0.2021], ["Se", "3a", 0, 0, 0.3886], ["Se", "3a", 0, 0, 0.5968], ["Se", "3a", 0, 0, 0.8232]], "relaxed_in": "r²SCAN+rVV10", "starting_structure": "a calculated one from the Materials Project"}, "values": {"host_band_gap_eV": 1.22, "stable_charges": [0], "further_charges_may_be_stable": true, "transition_levels": []}, "ground_state": {"method": "r²SCAN+rVV10", "program": "our DFT code", "energy_above_hull_meV_per_atom": 4, "magnetic_order": "none"}, "notes_on_the_results": {"notes": ["VASP then ran HSE06 on one of the defect's structures and on the perfect cell, with the atoms held. Those are the states that were stable in r²SCAN or might become so, and the hybrid hasn't tested any other charge. The valence-band top is the perfect cell's highest level, moved by r²SCAN's step from its k-point to the true top, and the gap of 1.2 eV is HSE06's by our DFT code. These values leave out spin–orbit coupling, which narrows the ground state's gap by 0.51 eV.", "The defect is neutral at every Fermi level, with no level found in the gap. No positive state was found to be stable in the gap. No negative state was found to be stable in the gap.", "Counting from the valence-band top, the study from r²SCAN+rVV10's energies, in the same gap, has no level in the gap.", "At a charge of 0, it has 6 Se at 2.72 to 2.97 Å, where Bi had 6 Se at 2.82 to 3.08 Å.", "No run was made at a positive charge, since the search stops where PBEsol shows no level of the defect's own for more holes, so such a state isn't ruled out."]}, "run_times": {"this_property": ["Our DFT code, r²SCAN single point, 2 runs (5 atoms): 8 s (100 k-points) and 16 s (392 k-points) on 4 vCPUs (AMD EPYC).", "Our DFT code, r²SCAN single point with band energies, 3 runs (5 atoms): from 7 s (144 k-points, bands at 4 k-points) to 13 s (100 k-points, bands at 33 k-points) on 4 vCPUs (AMD EPYC), summing to 32 s.", "Our DFT code, HSE06 single point with band energies (5 atoms, 121 k-points, bands at 7 k-points): 2.3 min on 16 vCPUs (AMD EPYC).", "Our DFT code, r²SCAN DFPT Γ-point phonons, permittivity and Born charges with their ground state (5 atoms, 200 k-points, further k-points of its own for the field's response): 36 s on 16 vCPUs (AMD EPYC).", "pydefect, finite-size charge corrections, 6 runs: 1 to 2 s each on 4 vCPUs (AMD EPYC), summing to 11 s.", "Its runs, timed or not, include those on the perfect crystal, and the semilocal search for the defect's structures."]}}